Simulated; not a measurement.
{"fragment": "CH3I", "formula": "CH3I", "face": "tetragonal MoSi₂(112)", "about": "Part of a network of reactions for the thermal atomic layer deposition of MoSi2 on itself. The slab was cut from the crystal at rev-vdW-DF2's lattice (a = 3.215, c = 7.867 Å), and is 8.3 Å thick, with its lowest 57% of atoms held and Si outermost. In rev-vdW-DF2 it had the lowest surface energy of 19 endings of 9 low-index faces that aren't polar, each in its smallest cell, at chemical potentials midway between those of the film's equilibria with its two neighbouring solids. In rev-vdW-DF2's tests of this slab with Cl, CO and an adatom, a finer k-mesh than the energies' moved an energy of adsorption by up to 0.02 eV (1.8%), a wider cell (where the site was the same) by 0.03 eV (2.3%), and more held layers by 0.09 eV (7.4%), where the percentages are of those energies' mean size. Its outer atoms shift off their symmetric places, in patterns that lie within 0.02 eV a cell of one another. The film is taken to be this form of the crystal, though it may grow in another, or be amorphous.", "method": "Plane-wave PAW DFT. rev-vdW-DF2 made the structures and vibrations, from starts that learned potentials proposed, and r²SCAN+rVV10, optB88-vdW and RPBE are single points on those structures. optB88-vdW is close kin to rev-vdW-DF2, so their agreement shows little, and RPBE has no dispersion, so it binds large fragments too weakly. A star marks what is adsorbed. Each fragment is alone in its cell on a clean face, where a film that grows is crowded and rough. Energies are electronic, with no zero-point energy unless they say so. The slab is Mo24Si60, with its lowest 48 atoms held, in a cell of 1.24 nm² by 25 Å, with a dipole correction. Its k-mesh is 2×2 shifted for structures and 3×3 for energies, which are extrapolated from a Gaussian smearing of 0.2 eV. Each energy had a search for lower electronic states. rev-vdW-DF2's also tested for a magnet, and the other methods have spin only where it found one. Free molecules and solids were relaxed in rev-vdW-DF2 too, in cells and meshes of their own, and each method has one cutoff for them and the slab. Atoms count as bonded within 1.22 times the sum of their covalent radii plus 0.1 Å, and hollows of different stacking aren't told apart. Wavenumbers are with the slab held still, so by the reduced mass the stretch of a bond to one of its atoms is too low, by up to about half where that atom is much the lighter.", "search": "The learned potential PET-MAD relaxed 40 starts, which were made by docking it at random sites. It then tried 16 changes to the lowest. Another learned potential relaxed 96 more starts. DFT relaxed 5 of the proposed structures.", "known_errors": ["Against 9 binding energies of H, O and small molecules on Ru, Rh and Ir, derived from measurements, the mean absolute error was 0.33 eV (29% of the mean size) in rev-vdW-DF2, 0.49 (43%) in r²SCAN+rVV10, 0.33 (29%) in optB88-vdW and 0.29 (25%) in RPBE. In rev-vdW-DF2, all of them were too strong. RPBE's error is mostly that of NH₃ and two alkanes, which it binds too weakly or not at all. In rev-vdW-DF2, 7 differences between them of over 0.2 eV (0.61 on average) were 25% off, and 100% had the right sign. So rev-vdW-DF2 missed our pass mark (0.2 eV and 25%, with differences under 50% off and 85% right in sign). Trends between faces are barely tested. No measured case had a halogen, a precursor or a large ligand, or was on Mo or a compound.", "A random 75 early fragments were searched again, about three times as hard and from another seed. In rev-vdW-DF2 that found a state over 0.1 eV lower (3% of a mean formation energy) in 6 of them, by at most 0.8 eV. The larger ones among them had had about 50 to 65 starts on PET-MAD, where later ones have 112."], "adsorption_energy_eV": {"reaction": "CH3I(g) → CH3I*", "rev-vdW-DF2": -0.53, "r²SCAN+rVV10": -0.58, "optB88-vdW": -0.56, "RPBE": -0.02, "range": "0.56 eV, 133% of their mean size (0.05 eV without RPBE)", "signs": "too near zero to tell"}, "formation_energy_eV": {"reaction": "CH4(g) + HI(g) → CH3I* + H2(g)", "rev-vdW-DF2": 0.13, "r²SCAN+rVV10": 0.15, "optB88-vdW": 0.07, "RPBE": 0.72, "range": "0.65 eV, 243% of their mean size (0.08 eV without RPBE)", "signs": "agree"}, "desorption": {"about": "Whole, by detailed balance with an ideal gas, assuming that every collision sticks with no barrier, on 15 sites a nm². It may react sooner. The adsorbate's atoms vibrate harmonically on a rigid slab, with imaginary modes and those under 50 cm⁻¹ raised to that, which understates the entropy of what is loosely bound.", "°C": [200, 300, 400], "rev-vdW-DF2_zero_point_change_on_adsorbing_eV": 0.02, "free_energy_of_adsorption_at_10_Pa_eV": {"rev-vdW-DF2": [0.56, 0.77, 0.98], "r²SCAN+rVV10": [0.5, 0.72, 0.92], "optB88-vdW": [0.52, 0.73, 0.94]}, "log10_rate_constant_per_s": {"rev-vdW-DF2": [9.8, 10.6, 11.1], "r²SCAN+rVV10": [9.2, 10.1, 10.7], "optB88-vdW": [9.4, 10.2, 10.8], "range": [0.6, 0.5, 0.4]}, "unbound_at_this_structure_or_too_weakly_bound_for_a_rate_in": ["RPBE"]}, "in_rev-vdW-DF2": {"bonded": "I to 1 Si", "bonds_to_the_slab_Å": {"I5–Si(s)": [2.98]}, "own_bonds_Å": {"C1–H2": 1.1, "C1–H3": 1.09, "C1–H4": 1.09, "C1–I5": 2.16}, "bader_charge_e": 0.11, "bader_charges_e": {"C1": -0.17, "H2": 0.07, "H3": 0.06, "H4": 0.06, "I5": 0.09}, "work_function_eV": {"clean": 4.58, "with_it": 4.01}, "largest_move_of_a_slab_atom_Å": 0.07, "wavenumbers_cm-1": "9i 19 34 48 54 122 505 872 883 1229 1395 1405 2962 3075 3106", "poses_and_their_eV_above_it_on_the_structures_mesh": [["I to 1 Si", 0.0], ["I to 1 Si", 0.02]], "structure_Å": "C1 0.00 0.00 2.91; H2 0.74 0.17 2.12; H3 0.36 0.28 3.90; H4 -0.96 0.47 2.66; I5 -0.32 -2.13 2.93; Si(s) -0.02 -2.21 -0.03"}, "run_times": ["a search for a fragment's poses with the learned potential PET-MAD (89 atoms): 199 s on 16 vCPUs (AMD EPYC).", "relaxations with a learned potential, and not DFT (89 atoms): 17 s on one shared H100.", "rev-vdW-DF2 relaxation of a slab, 6 runs (84 to 89 atoms): 23 to 285 s each on 16 vCPUs (AMD EPYC).", "rev-vdW-DF2 single point on a slab, with a search for lower electronic states, 3 runs (84 to 89 atoms): 16 to 237 s each on 16 vCPUs (AMD EPYC).", "r²SCAN+rVV10 single point on a slab, with a search for lower electronic states, 2 runs (84 to 89 atoms): 92 to 181 s each on 16 vCPUs (AMD EPYC).", "optB88-vdW single point on a slab, with a search for lower electronic states, 2 runs (84 to 89 atoms): 29 to 54 s each on 16 vCPUs (AMD EPYC).", "RPBE single point on a slab, with a search for lower electronic states, 2 runs (84 to 89 atoms): 41 to 48 s each on 16 vCPUs (AMD EPYC).", "rev-vdW-DF2 force constants of an adsorbate by finite differences in the DFT code (89 atoms): 525 s on 16 vCPUs (AMD EPYC)."]}